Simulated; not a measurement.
{"formula": "Sr2IrGa3", "space_group": "P6_3/mmc", "property": "Mössbauer parameters", "of": {"nucleus": "193Ir"}, "method": {"name": "r²SCAN", "program": "dft", "known_error": "These runs use's own PAW data, which differ from the ground state's."}, "notes": ["Spin–orbit coupling is left out, which can move the gradients at and beside Ir. In our tests it moved some heavy elements' by next to nothing, and Bi's in Bi₂Se₃ by over half."], "values": {"sites": {"Ir": {"isomer_shift_mm_per_s": 0.0, "quadrupole_splitting_mm_per_s": -1.32, "Vzz_1e21_V_per_m2": -8.58, "asymmetry": 0, "Vzz_axis": "along c"}}}, "structure": {"cell": {"a": 5.792, "c": 8.75}, "sites": [["Sr", "4f", "1/3", "2/3", 0.0496], ["Ir", "2a", 0, 0, 0], ["Ga", "6h", 0.8464, 0.6928, 0.25]], "relaxed_in": "r²SCAN", "starting_structure": "a calculated one from the Alexandria database"}, "ground_state": {"method": "r²SCAN", "program": "dft", "energy_above_hull_meV_per_atom": 35, "magnetic_order": "none"}, "notes_on_the_results": {"notes": ["The parameters are for atoms at rest. Velocities are for the γ ray of 73 keV. The splitting has the sign of eQVzz, for the ground level's tabulated quadrupole moment Q of +751 mb (Stone, IAEA, INDC(NDS)-0833, 2021).", "At Ir, a coarser mesh of k-points changes the quadrupole splitting by 0.07 mm/s.", "By Löwdin's projections in the DFT code, Ir's d orbitals hold 8.04 electrons, and dxy + dx²−y² − (dxz + dyz)/2 − dz² is +0.19, with z along the axis of Vzz. These counts move charge from anions to cations, so they compare only between sites with like neighbours, and to about 0.03 electron. A positive imbalance makes Vzz more positive, but uneven p orbitals, which aren't counted, often outweigh it.", "The isomer shift is against Ir metal, from the density at the nucleus by a straight line that is fitted to the measured shifts of 7 sites. So few sites make the known error itself unsure, and five of them are complex ions, which we calculated in salts of our own choice."]}, "run_times": {"this_property": ["r²SCAN single point with electric field gradients (12 atoms, 968 k-points): 71 s on 4 vCPUs (Intel Xeon).", "r²SCAN single point with electric field gradients on a coarser k-mesh as a check (12 atoms, 486 k-points): 18 s on 4 vCPUs (Intel Xeon).", "r²SCAN single point (12 atoms, 486 k-points): 34 s on 4 vCPUs (AMD EPYC).", "Together these used 8.2 vCPU-minutes."]}}